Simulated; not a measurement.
{"formula": "Rh2S3", "space_group": "Pbcn", "property": "infrared spectrum", "method": {"name": "r²SCAN, from the harmonic vibrations at Γ and the Born charges", "program": "dft", "known_error": "In our tests of r²SCAN on 200 measured infrared and Raman lines of 41 crystals, half of the frequencies were within 1.6% and nine in ten within 7%, soft ones worst, but no intensity was compared with a measurement."}, "notes": ["By symmetry, the optical modes are 7Ag + 8B1g + 7B2g + 8B3g, seen in Raman spectra alone; 7B1u + 6B2u + 7B3u, seen in infrared spectra alone; and 7Au, seen in neither.", "Only a few kinds of bond are examined in naming a mode's motion, so it may also stretch others.", "The lines are at their harmonic, transverse frequencies. Stability away from Γ wasn't calculated. Intensities are areas, averaged over directions and for a mole of the formula as it's written. A relative one has the largest as 100, and is null where symmetry forbids the line. Brackets give the direction of the field that is absorbed. Only the main shares of the kinetic energy are given."], "caution": "Some of these results are doubtful; see the notes after them.", "structure": {"cell": {"a": 8.514, "b": 6.005, "c": 6.163}, "sites": [["Rh", "8d", 0.1064, 0.2487, 0.0327], ["S", "4c", 0, 0.548, 0.25], ["S", "8d", 0.1515, 0.1092, 0.3935]], "relaxed_in": "r²SCAN", "starting_structure": "a measured one from the Crystallography Open Database"}, "values": {"infrared_active_lines": 20, "strongest_line_cm-1": 400, "its_intensity_km_per_mol": 123, "total_intensity_km_per_mol": 532, "highest_polar_longitudinal_frequency_cm-1": 417, "lines": [{"frequency_cm-1": 101, "symmetry": "B3u (∥ a)", "relative_intensity": 14, "raman_active": false, "kinetic_energy": "Rh 73%, S 27%"}, {"frequency_cm-1": 117, "symmetry": "Au", "relative_intensity": null, "raman_active": false, "kinetic_energy": "Rh 73%, S 27%"}, {"frequency_cm-1": 147, "symmetry": "B1u (∥ c)", "relative_intensity": 4, "raman_active": false, "kinetic_energy": "Rh 84%, S 16%"}, {"frequency_cm-1": 147, "symmetry": "B3g", "relative_intensity": null, "raman_active": true, "kinetic_energy": "Rh 87%"}, {"frequency_cm-1": 148, "symmetry": "Au", "relative_intensity": null, "raman_active": false, "kinetic_energy": "Rh 82%, S 18%"}, {"frequency_cm-1": 152, "symmetry": "B1g", "relative_intensity": null, "raman_active": true, "kinetic_energy": "Rh 86%"}, {"frequency_cm-1": 153, "symmetry": "B1u (∥ c)", "relative_intensity": 8, "raman_active": false, "kinetic_energy": "Rh 85%"}, {"frequency_cm-1": 159, "symmetry": "Ag", "relative_intensity": null, "raman_active": true, "kinetic_energy": "Rh 73%, S 27%"}, {"frequency_cm-1": 166, "symmetry": "B3g", "relative_intensity": null, "raman_active": true, "kinetic_energy": "Rh 79%, S 21%"}, {"frequency_cm-1": 181, "symmetry": "B3g", "relative_intensity": null, "raman_active": true, "kinetic_energy": "Rh 92%"}, {"frequency_cm-1": 181, "symmetry": "B3u (∥ a)", "relative_intensity": 0, "raman_active": false, "kinetic_energy": "Rh 95%"}, {"frequency_cm-1": 182, "symmetry": "B1g", "relative_intensity": null, "raman_active": true, "kinetic_energy": "Rh 99%"}, {"frequency_cm-1": 190, "symmetry": "B2u (∥ b)", "relative_intensity": 8, "raman_active": false, "kinetic_energy": "Rh 99%"}, {"frequency_cm-1": 193, "symmetry": "Ag", "relative_intensity": null, "raman_active": true, "kinetic_energy": "Rh 91%"}, {"frequency_cm-1": 202, "symmetry": "B2g", "relative_intensity": null, "raman_active": true, "kinetic_energy": "Rh 93%"}, {"frequency_cm-1": 209, "symmetry": "B2g", "relative_intensity": null, "raman_active": true, "kinetic_energy": "Rh 93%"}, {"frequency_cm-1": 209, "symmetry": "Au", "relative_intensity": null, "raman_active": false, "kinetic_energy": "Rh 98%"}, {"frequency_cm-1": 209, "symmetry": "Ag", "relative_intensity": null, "raman_active": true, "kinetic_energy": "Rh 95%"}, {"frequency_cm-1": 209, "symmetry": "B2u (∥ b)", "relative_intensity": 11, "raman_active": false, "kinetic_energy": "Rh 94%"}, {"frequency_cm-1": 217, "symmetry": "B1g", "relative_intensity": null, "raman_active": true, "kinetic_energy": "Rh 90%"}, {"frequency_cm-1": 219, "symmetry": "B2g", "relative_intensity": null, "raman_active": true, "kinetic_energy": "Rh 98%"}, {"frequency_cm-1": 275, "symmetry": "B3g", "relative_intensity": null, "raman_active": true, "kinetic_energy": "S 99%"}, {"frequency_cm-1": 282, "symmetry": "B1g", "relative_intensity": null, "raman_active": true, "kinetic_energy": "S 97%"}, {"frequency_cm-1": 284, "symmetry": "B1u (∥ c)", "relative_intensity": 2, "raman_active": false, "kinetic_energy": "S 94%"}, {"frequency_cm-1": 297, "symmetry": "B3u (∥ a)", "relative_intensity": 4, "raman_active": false, "kinetic_energy": "S 95%"}, {"frequency_cm-1": 298, "symmetry": "Ag", "relative_intensity": null, "raman_active": true, "kinetic_energy": "S 80%, Rh 20%"}, {"frequency_cm-1": 306, "symmetry": "B2g", "relative_intensity": null, "raman_active": true, "kinetic_energy": "S 94%"}, {"frequency_cm-1": 306, "symmetry": "B3u (∥ a)", "relative_intensity": 11, "raman_active": false, "kinetic_energy": "S 97%"}, {"frequency_cm-1": 309, "symmetry": "Au", "relative_intensity": null, "raman_active": false, "kinetic_energy": "S 92%"}, {"frequency_cm-1": 316, "symmetry": "B1u (∥ c)", "relative_intensity": 28, "raman_active": false, "kinetic_energy": "S 94%", "motion": "stretches Rh–S"}, {"frequency_cm-1": 322, "symmetry": "B3g", "relative_intensity": null, "raman_active": true, "kinetic_energy": "S 90%"}, {"frequency_cm-1": 330, "symmetry": "B3g", "relative_intensity": null, "raman_active": true, "kinetic_energy": "S 83%, Rh 17%", "motion": "stretches Rh–S"}, {"frequency_cm-1": 333, "symmetry": "B3u (∥ a)", "relative_intensity": 6, "raman_active": false, "kinetic_energy": "S 78%, Rh 22%", "motion": "stretches Rh–S"}, {"frequency_cm-1": 337, "symmetry": "Ag", "relative_intensity": null, "raman_active": true, "kinetic_energy": "S 97%", "motion": "stretches Rh–S"}, {"frequency_cm-1": 340, "symmetry": "B2g", "relative_intensity": null, "raman_active": true, "kinetic_energy": "S 98%", "motion": "stretches Rh–S"}, {"frequency_cm-1": 341, "symmetry": "B1g", "relative_intensity": null, "raman_active": true, "kinetic_energy": "S 90%", "motion": "stretches Rh–S"}, {"frequency_cm-1": 343, "symmetry": "B2u (∥ b)", "relative_intensity": 16, "raman_active": false, "kinetic_energy": "S 94%"}, {"frequency_cm-1": 345, "symmetry": "Au", "relative_intensity": null, "raman_active": false, "kinetic_energy": "S 82%, Rh 18%", "motion": "stretches Rh–S"}, {"frequency_cm-1": 346, "symmetry": "B1g", "relative_intensity": null, "raman_active": true, "kinetic_energy": "S 98%"}, {"frequency_cm-1": 346, "symmetry": "B2u (∥ b)", "relative_intensity": 15, "raman_active": false, "kinetic_energy": "S 99%", "motion": "stretches Rh–S"}, {"frequency_cm-1": 348, "symmetry": "Ag", "relative_intensity": null, "raman_active": true, "kinetic_energy": "S 95%", "motion": "stretches Rh–S"}, {"frequency_cm-1": 351, "symmetry": "Au", "relative_intensity": null, "raman_active": false, "kinetic_energy": "S 79%, Rh 21%", "motion": "stretches Rh–S"}, {"frequency_cm-1": 356, "symmetry": "B3u (∥ a)", "relative_intensity": 19, "raman_active": false, "kinetic_energy": "S 81%, Rh 19%", "motion": "stretches Rh–S"}, {"frequency_cm-1": 360, "symmetry": "B1u (∥ c)", "relative_intensity": 80, "raman_active": false, "kinetic_energy": "S 76%, Rh 24%", "motion": "stretches Rh–S"}, {"frequency_cm-1": 364, "symmetry": "Ag", "relative_intensity": null, "raman_active": true, "kinetic_energy": "S 87%", "motion": "stretches Rh–S"}, {"frequency_cm-1": 370, "symmetry": "B1g", "relative_intensity": null, "raman_active": true, "kinetic_energy": "S 93%", "motion": "stretches Rh–S"}, {"frequency_cm-1": 371, "symmetry": "B1u (∥ c)", "relative_intensity": 0, "raman_active": false, "kinetic_energy": "S 88%", "motion": "stretches Rh–S"}, {"frequency_cm-1": 373, "symmetry": "B3g", "relative_intensity": null, "raman_active": true, "kinetic_energy": "S 89%", "motion": "stretches Rh–S"}, {"frequency_cm-1": 376, "symmetry": "B2g", "relative_intensity": null, "raman_active": true, "kinetic_energy": "S 94%", "motion": "stretches Rh–S"}, {"frequency_cm-1": 381, "symmetry": "B2u (∥ b)", "relative_intensity": 93, "raman_active": false, "kinetic_energy": "S 69%, Rh 31%", "motion": "stretches Rh–S"}, {"frequency_cm-1": 392, "symmetry": "B2g", "relative_intensity": null, "raman_active": true, "kinetic_energy": "S 97%", "motion": "stretches Rh–S"}, {"frequency_cm-1": 400, "symmetry": "Au", "relative_intensity": null, "raman_active": false, "kinetic_energy": "S 98%", "motion": "stretches Rh–S"}, {"frequency_cm-1": 400, "symmetry": "B3u (∥ a)", "relative_intensity": 100, "raman_active": false, "kinetic_energy": "S 86%", "motion": "stretches Rh–S"}, {"frequency_cm-1": 407, "symmetry": "B2u (∥ b)", "relative_intensity": 0, "raman_active": false, "kinetic_energy": "S 99%", "motion": "stretches Rh–S"}, {"frequency_cm-1": 417, "symmetry": "B1u (∥ c)", "relative_intensity": 13, "raman_active": false, "kinetic_energy": "S 86%", "motion": "stretches Rh–S"}, {"frequency_cm-1": 426, "symmetry": "B3g", "relative_intensity": null, "raman_active": true, "kinetic_energy": "S 97%", "motion": "stretches Rh–S"}, {"frequency_cm-1": 434, "symmetry": "B1g", "relative_intensity": null, "raman_active": true, "kinetic_energy": "S 98%", "motion": "stretches Rh–S"}]}, "ground_state": {"method": "r²SCAN", "program": "dft", "energy_above_hull_meV_per_atom": 0, "magnetic_order": "none"}, "notes_on_the_results": {"notes": ["The second strongest line, at 381 cm⁻¹, is 93% as strong as the strongest, so a small error could make them change places.", "The Born charges, as means over directions and each element's atoms, are −1.38 for Rh and 0.92 for S. A line's dipole needn't follow from the mean Born charges, since their principal values run from −2.52 to −0.37 for Rh and from 0.26 to 1.76 for S.", "The remaining notes are on the crystal's structure and ground state.", "In r²SCAN, a gap as narrow as this crystal's is often half the real one, or less."]}, "run_times": {"this_property": ["r²SCAN DFPT Γ-point phonons, permittivity and Born charges with their ground state (20 atoms, 108 k-points, further k-points of its own for the field's response): 5.4 min on 16 vCPUs (Intel Xeon)."]}}